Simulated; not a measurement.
{"series": "F on As's site in BAs, at each charge, as a scatterer of heat", "what_changes": "the charge", "about": "These values are gathered from the members' own records, and the series may have further members that aren't given here. A pair of members is compared in the methods that have both. The methods disagree on it if two put it in opposite orders, each by more than any stated margin, and it's otherwise too close to tell if one is within that margin. Signs are counted likewise. A percentage is null where the mean size is within the margin. Agreement between methods doesn't show that they're right.", "quantities": [{"quantity": "the thermal resistivity that 1e20 defects per cm³ add at 300 K, in m K/kW", "methods_and_checks": ["Each value is from VASP's force constants in that method, our T-matrix for one defect, and phono3py's Boltzmann equation, with our own sum over the three lowest branches. HSE06 and PBEsol take part of their force constants from r²SCAN, so the three aren't independent. Scattering by free carriers is left out, and for dopants that give them the measured added resistivity is typically four times r²SCAN's. For other impurities r²SCAN's is typically off by a factor of 1.6, either way. Both missed our pass mark of 1.5. Defects nearly always lower the conductivity, so the tally of signs says little here."], "members": [{"member": "a charge of +1", "note": "In r²SCAN the guest has moved 0.7 Å off the site of the As that it replaces, so it isn't a plain substitution.", "r²SCAN": 10.9, "HSE06": 10.9, "PBEsol": 11.5}, {"member": "a charge of 0", "note": "In r²SCAN the guest has moved 0.7 Å off the site of the As that it replaces, so it isn't a plain substitution.", "r²SCAN": 10.2, "HSE06": 9.98, "PBEsol": 10.1}, {"member": "a charge of −1", "note": "In r²SCAN the guest has moved 0.8 Å off the site of the As that it replaces, so it isn't a plain substitution.", "r²SCAN": 9.41, "HSE06": 9.08, "PBEsol": 10.5}], "agreement": {"all methods": {"on_each_member's_sign": {"agree": 3, "disagree": 0}, "on_each_pair's_order": {"agree": 2, "disagree": 1}}, "HSE06 against r²SCAN": {"on_each_member's_sign": {"agree": 3, "disagree": 0}, "on_each_pair's_order": {"agree": 3, "disagree": 0}, "mean_difference": -0.183, "mean_absolute_difference_as_percent_of_the_mean_size": 1.8, "mean_absolute_difference_in_changes_between_members_as_percent_of_their_mean_size": 22.1}, "PBEsol against r²SCAN": {"on_each_member's_sign": {"agree": 3, "disagree": 0}, "on_each_pair's_order": {"agree": 2, "disagree": 1}, "mean_difference": 0.53, "mean_absolute_difference_as_percent_of_the_mean_size": 5.9, "mean_absolute_difference_in_changes_between_members_as_percent_of_their_mean_size": 79.9}}}, {"quantity": "the fall in the conductivity, as a mean over directions, at 300 K with 1e20 defects per cm³, in per cent", "methods_and_checks": ["Each value is from VASP's force constants in that method, our T-matrix for one defect, and phono3py's Boltzmann equation, with our own sum over the three lowest branches. HSE06 and PBEsol take part of their force constants from r²SCAN, so the three aren't independent. Scattering by free carriers is left out, and for dopants that give them the measured added resistivity is typically four times r²SCAN's. For other impurities r²SCAN's is typically off by a factor of 1.6, either way. Both missed our pass mark of 1.5. Defects nearly always lower the conductivity, so the tally of signs says little here."], "members": [{"member": "a charge of +1", "note": "In r²SCAN the guest has moved 0.7 Å off the site of the As that it replaces, so it isn't a plain substitution.", "r²SCAN": 94.1, "HSE06": 94.6, "PBEsol": 93.5}, {"member": "a charge of 0", "note": "In r²SCAN the guest has moved 0.7 Å off the site of the As that it replaces, so it isn't a plain substitution.", "r²SCAN": 93.7, "HSE06": 94.2, "PBEsol": 92.7}, {"member": "a charge of −1", "note": "In r²SCAN the guest has moved 0.8 Å off the site of the As that it replaces, so it isn't a plain substitution.", "r²SCAN": 93.2, "HSE06": 93.6, "PBEsol": 92.9}], "agreement": {"margin": 1.0, "all methods": {"on_each_member's_sign": {"agree": 3, "disagree": 0}, "on_each_pair's_order": {"agree": 0, "disagree": 0, "too_close_to_tell": 3}}, "HSE06 against r²SCAN": {"on_each_member's_sign": {"agree": 3, "disagree": 0}, "on_each_pair's_order": {"agree": 0, "disagree": 0, "too_close_to_tell": 3}, "mean_difference": 0.467, "mean_absolute_difference_as_percent_of_the_mean_size": 0.5, "mean_absolute_difference_in_changes_between_members_as_percent_of_their_mean_size": null}, "PBEsol against r²SCAN": {"on_each_member's_sign": {"agree": 3, "disagree": 0}, "on_each_pair's_order": {"agree": 0, "disagree": 0, "too_close_to_tell": 3}, "mean_difference": -0.633, "mean_absolute_difference_as_percent_of_the_mean_size": 0.7, "mean_absolute_difference_in_changes_between_members_as_percent_of_their_mean_size": null}}}, {"quantity": "the guest's mean stiffness against being moved alone, as a change in per cent from that of the atom that it replaces", "methods_and_checks": ["Each value is from VASP's force constants in that method, our T-matrix for one defect, and phono3py's Boltzmann equation, with our own sum over the three lowest branches. HSE06 and PBEsol take part of their force constants from r²SCAN, so the three aren't independent. Scattering by free carriers is left out, and for dopants that give them the measured added resistivity is typically four times r²SCAN's. For other impurities r²SCAN's is typically off by a factor of 1.6, either way. Both missed our pass mark of 1.5."], "members": [{"member": "a charge of +1", "note": "In r²SCAN the guest has moved 0.7 Å off the site of the As that it replaces, so it isn't a plain substitution.", "r²SCAN": -53.0, "HSE06": -53.0, "PBEsol": -54.0}, {"member": "a charge of 0", "note": "In r²SCAN the guest has moved 0.7 Å off the site of the As that it replaces, so it isn't a plain substitution.", "r²SCAN": -51.0, "HSE06": -51.0, "PBEsol": -53.0}, {"member": "a charge of −1", "note": "In r²SCAN the guest has moved 0.8 Å off the site of the As that it replaces, so it isn't a plain substitution.", "r²SCAN": -39.0, "HSE06": -39.0, "PBEsol": -46.0}], "agreement": {"margin": 2.0, "all methods": {"on_each_member's_sign": {"agree": 3, "disagree": 0}, "on_each_pair's_order": {"agree": 2, "disagree": 0, "too_close_to_tell": 1}}, "HSE06 against r²SCAN": {"on_each_member's_sign": {"agree": 3, "disagree": 0}, "on_each_pair's_order": {"agree": 2, "disagree": 0, "too_close_to_tell": 1}, "mean_difference": 0.0, "mean_absolute_difference_as_percent_of_the_mean_size": 0.0, "mean_absolute_difference_in_changes_between_members_as_percent_of_their_mean_size": 0.0}, "PBEsol against r²SCAN": {"on_each_member's_sign": {"agree": 3, "disagree": 0}, "on_each_pair's_order": {"agree": 2, "disagree": 0, "too_close_to_tell": 1}, "mean_difference": -3.33, "mean_absolute_difference_as_percent_of_the_mean_size": 7.0, "mean_absolute_difference_in_changes_between_members_as_percent_of_their_mean_size": 42.9}}}]}